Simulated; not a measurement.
{"formula": "Sc2TiAl3", "space_group": "P6_3/mmc", "property": "relaxed structure and formation energy", "method": {"name": "r²SCAN", "program": "dft", "known_error": "On alloys and other crystals with few anions or none in our tests, it missed measured formation enthalpies by 0.05 eV per atom and volumes by 1.5% on average. Its competing phases and elements may have used any of our builds. Put on one zero, their energies agreed within 0.13 meV per atom in nine of ten, but about one magnetic run in fifty ended in another state."}, "notes": ["A learned potential took the relaxation's first steps, and DFT finished it. No distortion of lower symmetry was looked for, except any that an order of spins or orbitals brings, so the crystal may be unstable against one.", "The hull is built from a list of measured and predicted phases of these elements, in the same method. Most of those were relaxed by a learned potential and then loosely by DFT, which in a few left the potential's cell as it was.", "In our tests the cohesive energies of 22 transition metals missed by 0.4 eV per atom on average, and a compound carries its elements' errors in proportion.", "The states at the Fermi level are averaged over about 0.1 eV.", "The formation energy is relative to hcp Sc (ferromagnetic in r²SCAN, unlike the real metal; the moments lower that metal by about 40 meV per Sc atom), ω-Ti (lower in r²SCAN than its usual form) and fcc Al.", "Our list of phases has no other structure of this formula, so none was compared."], "caution": "Some of these results are doubtful; see the notes after them.", "structure": {"cell": {"a": 5.494, "c": 8.653}, "sites": [["Sc", "4f", "1/3", "2/3", 0.051], ["Ti", "2a", 0, 0, 0], ["Al", "6h", 0.8289, 0.6578, 0.25]], "relaxed_in": "r²SCAN", "before_relaxation": {"source": "a calculated one from the Alexandria database", "space_group": "P6_3/mmc", "cell": {"a": 5.516, "c": 8.622}, "sites": [["Sc", "4f", "1/3", "2/3", 0.0511], ["Ti", "2a", 0, 0, 0], ["Al", "6h", 0.8283, 0.6566, 0.25]]}}, "values": {"formation_energy_eV_per_atom": -0.425, "energy_above_hull_meV_per_atom": 42, "cohesive_energy_eV_per_atom": 4.34, "band_gap_eV": 0.0, "states_at_fermi_level_per_eV_per_atom": 0.75, "unenhanced_sommerfeld_coefficient_mJ_per_K2_per_mol_of_atoms": 1.78, "density_g_per_cm3": 3.21, "volume_Å3_per_atom": 18.85, "magnetic_order": "antiferromagnetic", "kind_of_order_is_decided_in_this_method": true, "net_moment_μB_per_formula_unit": 0.0, "dimensions_of_bonding": 3, "is_polar": false, "nearest_neighbours_Å": {"Al–Al": 2.67, "Ti–Al": 2.71, "Sc–Al": 3.03}, "neighbours": {"Sc": "9 Al (3 at 3.03 and 6 at 3.24 Å), 3 Ti at 3.20 Å and 4 Sc (3 at 3.29 and 1 at 3.44 Å)", "Ti": "6 Al at 2.71 Å and 6 Sc at 3.20 Å [icosahedron]", "Al": "4 Al (2 at 2.67 and 2 at 2.82 Å), 2 Ti at 2.71 Å and 6 Sc (2 at 3.03 and 4 at 3.24 Å) [icosahedron]"}, "lowest_mixture_of_other_formulas": [{"formula": "ScAl", "space_group": "Pbam", "share_of_atoms": 0.667, "formation_energy_eV_per_atom": -0.479, "structure_is_from": "OQMD"}, {"formula": "TiAl", "space_group": "P4/mmm", "share_of_atoms": 0.333, "formation_energy_eV_per_atom": -0.444, "structure_is_from": "the Materials Project"}], "energy_above_that_mixture_meV_per_atom": 42}, "notes_on_the_results": {"notes": ["DFT often gives a metal weak moments that the real one lacks, so this one's may not be real."]}, "run_times": {"relaxation_and_ground_state": ["The learned potential PET-MAD, first guess at the structure, which DFT may not use (12 atoms): 15 s on 4 vCPUs (AMD EPYC).", "r²SCAN single point, 7 runs (12 atoms): from 6 s (245 k-points, light settings) to 70 s (288 k-points, spin-polarised, light settings) on 4 vCPUs (AMD EPYC), summing to 3.0 min.", "r²SCAN single point, 8 runs (spin-polarised): from 16 s (12 atoms, 486 k-points) to 47 s (24 atoms, 144 k-points, light settings) on 16 vCPUs (AMD EPYC), summing to 4.5 min.", "r²SCAN relaxation, 3 runs (spin-polarised): from 22 s (12 atoms, 245 k-points, 6 steps) to 89 s (24 atoms, 300 k-points, 4 steps) on 16 vCPUs (AMD EPYC), summing to 2.2 min.", "r²SCAN single point with band energies (24 atoms, 300 k-points, bands at 120 k-points, spin-polarised): 90 s on 16 vCPUs (AMD EPYC).", "Together these used 2.4 vCPU-hours."]}}